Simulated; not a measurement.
{"formula": "Rh2Be7", "space_group": "Cmcm", "property": "relaxed structure and formation energy", "method": {"name": "r²SCAN", "program": "dft", "known_error": "On alloys and other crystals with few anions or none in our tests, it missed measured formation enthalpies by 0.05 eV per atom and volumes by 1.5% on average. Its competing phases and elements may have used any of our builds. Put on one zero, their energies agreed within 0.13 meV per atom in nine of ten, but about one magnetic run in fifty ended in another state."}, "notes": ["A learned potential took the relaxation's first steps, and DFT finished it. No distortion of lower symmetry was looked for, except any that an order of spins or orbitals brings, so the crystal may be unstable against one.", "The hull is built from a list of measured and predicted phases of these elements, in the same method. Most of those were relaxed by a learned potential and then loosely by DFT, which in a few left the potential's cell as it was.", "In our tests the cohesive energies of 22 transition metals missed by 0.4 eV per atom on average, and a compound carries its elements' errors in proportion.", "The states at the Fermi level are averaged over about 0.1 eV.", "A label such as Be1 counts that element's sites, in the structure's order.", "The formation energy is relative to fcc Rh and hcp Be.", "Our list of phases has no other structure of this formula, so none was compared."], "values": {"formation_energy_eV_per_atom": -0.463, "energy_above_hull_meV_per_atom": 0, "cohesive_energy_eV_per_atom": 4.63, "band_gap_eV": 0.0, "states_at_fermi_level_per_eV_per_atom": 0.31, "unenhanced_sommerfeld_coefficient_mJ_per_K2_per_mol_of_atoms": 0.74, "density_g_per_cm3": 5.59, "volume_Å3_per_atom": 8.88, "magnetic_order": "none", "dimensions_of_bonding": 3, "is_polar": false, "nearest_neighbours_Å": {"Be–Be": 2.07, "Rh–Be": 2.4}, "neighbours": {"Rh": "14 Be at 2.40 to 2.54 Å and 2 Rh at 2.81 and 2.88 Å", "Be1": "8 Be (2 at 2.07, 2 at 2.09 and 4 at 2.16 Å) and 4 Rh (2 at 2.51 and 2 at 2.54 Å) [icosahedron]", "Be2": "8 Be at 2.07 to 2.23 Å and 4 Rh (2 at 2.47 and 2 at 2.54 Å) [icosahedron]", "Be3": "8 Be at 2.16 to 2.47 Å and 4 Rh at 2.40 to 2.49 Å"}, "lowest_mixture_of_other_formulas": [{"formula": "RhBe5", "space_group": "F-43m", "share_of_atoms": 0.667, "formation_energy_eV_per_atom": -0.392, "structure_is_by_analogy": true}, {"formula": "RhBe2", "space_group": "Cmcm", "share_of_atoms": 0.333, "formation_energy_eV_per_atom": -0.588, "structure_is_from": "Alexandria"}], "energy_above_that_mixture_meV_per_atom": -6}, "structure": {"cell": {"a": 7.181, "b": 4.199, "c": 10.599}, "sites": [["Rh", "8f", 0, 0.1719, 0.1176], ["Be", "4c", 0, 0.6774, 0.25], ["Be", "8g", 0.2445, 0.4181, 0.25], ["Be", "16h", 0.1589, 0.3208, 0.5766]], "relaxed_in": "r²SCAN", "before_relaxation": {"source": "a guess, made by putting other elements into another crystal's structure, and relaxing or resizing it with learned potentials", "space_group": "Cmcm", "cell": {"a": 7.2, "b": 4.188, "c": 10.573}, "sites": [["Rh", "8f", 0, 0.1749, 0.1182], ["Be", "4c", 0, 0.6818, 0.25], ["Be", "8g", 0.245, 0.4206, 0.25], ["Be", "16h", 0.1588, 0.3194, 0.5764]]}}, "notes_on_the_results": {"notes": ["The relaxed crystal is itself among the listed phases, one built by analogy with a form of Pd₂Be₇.", "No lower state came from starting with parallel or opposed spins."]}, "run_times": {"relaxation_and_ground_state": ["The learned potential PET-MAD, first guess at the structure, which DFT may not use (18 atoms): 9 s on 4 vCPUs (AMD EPYC).", "r²SCAN single point, 2 runs (18 atoms): 13 s (252 k-points, light settings) and 14 s (64 k-points, spin-polarised) on 4 vCPUs (Intel Xeon).", "r²SCAN single point, 8 runs: from 7 s (18 atoms, 576 k-points) to 16 s (18 atoms, 252 k-points, spin-polarised, light settings) on 16 vCPUs (Intel Xeon), summing to 90 s.", "r²SCAN relaxation (18 atoms, 252 k-points, 6 steps): 8 s on 16 vCPUs (Intel Xeon).", "r²SCAN single point with band energies (18 atoms, 300 k-points, bands at 262 k-points): 13 s on 16 vCPUs (Intel Xeon).", "Together these used 32 vCPU-minutes."]}}